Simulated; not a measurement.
{"formula": "BaBi2F12", "space_group": "P-1", "property": "quasiparticle band gap", "method": {"name": "G₀W₀ from r²SCAN, without phonons or spin–orbit coupling, but for the values that name the coupling", "program": "dft", "known_error": "In our tests on nine simple compounds of Tl, Pb or Bi, G₀W₀ from r²SCAN was 0.3 eV too wide on average with spin–orbit coupling."}, "notes": ["For the gap with spin–orbit coupling, each band edge is moved as the coupling moves it in r²SCAN.", "Excitons absorb light below this gap: in our calculations on halides by 0.1 eV in a network with a narrow gap, as in PbI₂, and by 0.5 to 2.3 eV where the gap is wide or the complexes are separate, as in NaCl, LiF and Cs₂TiBr₆.", "The DFT code gives the quasiparticle levels, and our own scripts extrapolate them in plane waves and k-points and interpolate them onto a denser mesh of k-points.", "Coordinates of k are in the reciprocal axes of the conventional cell."], "caution": "Some of these results are doubtful; see the notes after them.", "structure": {"cell": {"a": 4.957, "b": 4.97, "c": 9.002, "alpha": 102.12, "beta": 91.42, "gamma": 97.22}, "sites": [["Ba", "1a", 0, 0, 0], ["Bi", "2i", 0.4047, 0.3083, 0.7122], ["F", "2i", 0.1116, 0.4605, 0.8519], ["F", "2i", 0.1667, 0.9466, 0.7056], ["F", "2i", 0.2351, 0.406, 0.5352], ["F", "2i", 0.2933, 0.8642, 0.3908], ["F", "2i", 0.3693, 0.3193, 0.2177], ["F", "2i", 0.4555, 0.7808, 0.0888]], "relaxed_in": "r²SCAN+rVV10", "starting_structure": "a guess, made by putting other elements into another crystal's structure, and relaxing or resizing it with learned potentials"}, "values": {"band_gap_eV": 6.53, "gap_type": "direct, or nearly so", "valence_top_at": "Γ", "conduction_bottom_at": "Γ", "least_direct_gap_eV": 6.53, "numerical_error_eV": 0.08, "quasiparticle_weight_at_valence_top": 0.74, "quasiparticle_weight_at_conduction_bottom": 0.82, "gap_between_the_same_states_in_r²SCAN_eV": 3.44, "gap_between_the_same_states_with_bare_exchange_eV": 14.2, "band_gap_with_spin_orbit_eV": 6.56, "least_direct_gap_with_spin_orbit_eV": 6.56}, "ground_state": {"method": "r²SCAN+rVV10", "program": "dft", "energy_above_hull_meV_per_atom": 0, "band_gap_eV": 3.42, "band_gap_with_spin_orbit_eV": 3.46, "magnetic_order": "none"}, "notes_on_the_results": {"notes": ["G₀W₀ starts from r²SCAN without rVV10, whose gap on this structure is 3.44 eV.", "Other k-points, in another valley or along a flat band, lie so near an edge in energy that whether the gap is direct is too close to tell. Taken at face value, the valence band is 0.01 eV lower at the zone-boundary point k = (0, 0, 0.5) than at Γ.", "On 32 k-points, with the screening and the empty bands cut off at 100 eV, G₀W₀'s gap is an unconverged 6.35 eV. Extrapolating the mesh, from 16 and 32 points, changes that by −0.01 eV. Extrapolating the basis, by runs with harder PAW files and cutoffs of up to 260 eV on a coarser mesh, and by a remainder that is fitted to higher cutoffs in small cells, changes it by +0.18 eV. The numerical error is about ±0.08 eV, mostly from the basis.", "The remaining notes are on the crystal's structure and ground state.", "Learned potentials relaxed some other structures of this formula and put them higher, and DFT didn't calculate them, so one may still be lower."]}, "run_times": {"this_property": ["G₀W₀@r²SCAN quasiparticle energies with their ground state, 3 runs (15 atoms): from 13 s (16 k-points, 550 bands, 100 eV screening cutoff) to 54 s (4 k-points, 2,115 bands, 260 eV screening cutoff) on 16 vCPUs (AMD EPYC), summing to 1.9 min.", "G₀W₀@r²SCAN quasiparticle energies with their ground state, 3 runs (15 atoms, 4 k-points): from 17 s (550 bands, 100 eV screening cutoff) to 1.9 min (1,104 bands, 165 eV screening cutoff) on 4 vCPUs (Intel Xeon), summing to 3.6 min.", "r²SCAN+rVV10 single point with band energies, 2 runs (15 atoms, 48 k-points): 17 s (bands at 12 k-points) and 17 s (bands at 1 k-point) on 4 vCPUs (Intel Xeon).", "r²SCAN single point (15 atoms, 48 k-points): 10 s on 4 vCPUs (AMD EPYC).", "r²SCAN single point (15 atoms, 192 k-points): 14 s on 16 vCPUs (AMD EPYC).", "r²SCAN single point with band energies, 2 runs (15 atoms, 48 k-points): 8 s (bands at 51 k-points) and 16 s (bands at 185 k-points) on 16 vCPUs (AMD EPYC).", "r²SCAN+SOC single point with band energies (15 atoms, 48 k-points, with a search for the band edges over many further k-points): 22 s on 16 vCPUs (Intel Xeon).", "r²SCAN single point with band energies (15 atoms, 48 k-points, bands at 1 k-point): 13 s on 4 vCPUs (AMD EPYC).", "Together these used 64 vCPU-minutes."]}}